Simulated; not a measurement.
{"material": "amorphous Al₇₄Si₁₈Ba₈ oxynitride with 34% N", "nominal_atomic_percent": {"Al": 31.83, "Ba": 3.44, "N": 19.38, "O": 37.61, "Si": 7.74}, "how_its_cells_were_made": "The learned potential PET-MAD-S 1.6 cooled 6 melts of about 98 atoms (starting temperature 3400 to 4200 K) at 76 to 93 K/ps, with its pressure corrected to DFT's, to 45% of their starting temperature, and then to 300 K in a few ps. VASP, in r²SCAN+rVV10 without spin, then relaxed each glass's atoms and volume at 0 K. Springs kept the hot anions from pairing. So fast a quench leaves more disorder than a real glass has, and the composition may really crystallise or unmix.", "cell": "Number 4 of 6. One cell's values scatter about the glass's.", "atoms_in_the_cell": {"Al": 31, "Ba": 3, "N": 19, "O": 37, "Si": 8}, "structure": {"method": "A learned potential's quench, last relaxed in r²SCAN+rVV10 by our DFT code.", "cubic_cell_side_angstrom": 10.73, "positions_angstrom": {"Al": [[1.81, 9.99, 4.79], [4.82, 10.27, 7.64], [0.95, 3.39, 7.07], [0.51, 2.44, 9.81], [0.28, 6.32, 1.02], [6.34, 2.18, 1.94], [4.25, 6.35, 10.42], [2.87, 9.7, 10.09], [2.37, 5.9, 2.48], [7.47, 5.5, 7.62], [6.16, 1.47, 5.02], [1.2, 9.16, 1.85], [5.23, 5.54, 2.16], [9.57, 4.37, 6.09], [10.21, 4.13, 3.07], [4.44, 9.63, 4.56], [4.13, 3.36, 3.42], [7.2, 6.43, 9.95], [10.63, 10.25, 9.99], [3.32, 0.66, 2.23], [8.89, 8.47, 0.96], [8.7, 7.75, 5.58], [1.36, 2.99, 1.9], [7.09, 8.35, 3.58], [8.37, 2.35, 7.15], [3.81, 2.58, 6.5], [7.99, 9.41, 9.02], [0.36, 9.15, 7.46], [4.46, 5.24, 7.89], [6.0, 7.66, 7.31], [3.0, 5.24, 5.27]], "Ba": [[3.97, 2.44, 9.97], [5.62, 9.45, 0.86], [9.31, 0.41, 3.6]], "N": [[0.55, 6.44, 9.9], [1.82, 7.48, 7.61], [10.26, 7.83, 6.43], [1.1, 10.52, 6.38], [10.45, 9.29, 0.74], [4.1, 6.21, 6.37], [8.58, 5.73, 9.03], [6.73, 9.4, 7.72], [0.1, 5.15, 7.35], [3.64, 5.1, 3.6], [0.9, 4.82, 1.99], [5.4, 10.59, 5.77], [1.46, 2.17, 8.27], [1.48, 10.19, 8.97], [7.61, 1.11, 6.14], [7.79, 9.22, 5.06], [5.95, 6.24, 8.51], [2.68, 10.08, 1.15], [3.21, 5.43, 9.22]], "O": [[2.42, 3.64, 6.03], [7.39, 6.85, 6.44], [5.9, 6.04, 0.38], [4.37, 8.53, 7.38], [4.73, 2.58, 4.95], [1.4, 7.36, 1.98], [1.68, 2.36, 0.34], [7.82, 9.09, 2.17], [0.76, 9.69, 3.47], [8.64, 7.07, 3.93], [10.18, 4.83, 4.63], [1.6, 6.29, 5.28], [4.94, 1.14, 1.55], [5.38, 8.75, 3.44], [10.06, 2.73, 6.55], [3.04, 8.65, 5.27], [10.69, 2.47, 2.83], [6.87, 1.57, 3.45], [10.38, 3.9, 9.73], [4.36, 10.41, 9.37], [7.92, 4.09, 6.66], [9.2, 6.71, 1.42], [5.44, 3.72, 2.21], [4.72, 3.51, 7.65], [3.24, 0.03, 3.92], [9.95, 1.22, 10.21], [7.75, 8.12, 10.27], [3.12, 7.85, 10.01], [3.47, 0.93, 7.25], [9.68, 9.6, 8.58], [7.99, 2.27, 8.82], [8.55, 4.53, 2.6], [2.86, 2.38, 2.68], [3.73, 6.13, 1.34], [7.59, 2.2, 0.73], [7.68, 10.71, 10.16], [6.66, 6.46, 2.77]], "Si": [[0.65, 6.62, 6.55], [2.08, 6.73, 9.2], [7.07, 10.21, 6.2], [3.23, 7.63, 6.58], [8.27, 1.49, 10.19], [8.27, 6.08, 2.71], [10.21, 5.35, 9.05], [1.81, 0.61, 7.69]]}}, "density": {"method": "The volume that VASP's r²SCAN+rVV10 gave after the learned potential's quench.", "known_error": "It was 4% from the measured density (root mean square) in 45 oxide glasses and dense films.", "g_per_cm3": 3.13}, "thermal_conductivity": {"method": "Calculated by the harmonic theory of Allen and Feldman, in r²SCAN+rVV10 without spin, by our plane-wave PAW DFT code. That relaxed the cell's atoms again at its volume, to 0.003 eV/Å, and found its force constants by perturbation theory, at 500 eV and Γ. They were interpolated to 4×4×4 wavevectors, with the long-ranged forces of the Born charges. A mode's diffusivity sums its couplings to the others by the heat flux, and we gave that sum's delta function a Gaussian's standard deviation of 1.6 meV, which is four spacings of the lower half of the modes. The modes have Bose–Einstein statistics, and the structure is frozen at every temperature. Anharmonicity, the long free paths of sound waves, any electrons' heat and a film's interfaces are left out.", "known_error": "It usually reads low, and it failed its check on films. For about 55 bulk oxide glasses at room temperature, it gave a median 0.8 of the measured value, and 0.65 to 1.1 for eight in ten. About a quarter of those were measured as diffusivities, which we multiplied by our own heat capacities. For 19 oxide and nitride films the median was 0.8 too, but that range was 0.5 to 1.6, and it predicted the changes between one laboratory's films no better than assuming none. In–Zn and In–Ga–Zn oxides read 0.45 to 0.75, and no oxide of Hf or Zr could be checked. Other temperatures are nearly unchecked, and the cold values can be much lower still, as Si₃N₄'s was at 100 K.", "at_300_k_w_per_m_k": 1.09, "along_x_y_and_z_at_300_k_w_per_m_k": [1.13, 1.05, 1.08], "by_temperature_w_per_m_k": {"100 K": 0.439, "150 K": 0.678, "200 K": 0.857, "250 K": 0.99, "300 K": 1.09, "400 K": 1.22, "500 K": 1.3, "600 K": 1.34}}, "dielectric_response": {"method": "Perturbation theory in r²SCAN+rVV10 by our DFT code, on a shifted 2×2×2 mesh, with the ions' part from the harmonic modes at Γ. One soft mode can dominate that part in a cell.", "known_error": "These weren't themselves checked against measurements. In 356 oxide cells both constants were a median 2% above those of a method in VASP, whose static constant erred by about 25% against measured oxides. That one was 1.6 to 1.8 times too high for five of nine films with much La or Zr, and only 0.4 to 0.6 of the four highest measured constants, those of Nb₂O₅, SrTa₂O₆, LaLuO₃ and a bismuth borate.", "electronic_dielectric_constant": 3.09, "static_dielectric_constant": 8.29, "mean_born_charges_e": {"Al": 2.61, "Ba": 2.67, "N": -2.2, "O": -1.91, "Si": 2.97}}, "run_times": ["r²SCAN+rVV10 relaxation, perturbation theory with a field and Allen–Feldman sums in our DFT code (98 atoms): 392 s on 16 vCPUs (AMD EPYC)."]}